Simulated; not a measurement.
{"formula": "TaCuZnGa", "space_group": "Pmmm", "property": "orbital make-up of the electronic states", "method": {"name": "r²SCAN, with Löwdin's projections of the states", "program": "our DFT code", "known_error": "In our tests on 61 crystals, our DFT code and VASP agreed within 0.05 eV on a centre and 1 point on a share nine times in ten, but another choice of orbitals often changes a share by 10 to 60% of itself, and typically moves a centre by 0.1 eV, or by 0.3 for an early metal's d and 0.7 for a metal's p."}, "notes": ["Our DFT code projects the states on free atoms' orbitals, made orthogonal by Löwdin's method, and our own script averages over energy, so counts and shares are approximate.", "A shell's centre is the mean energy of the middle 80% of its filled states, over all its element's atoms, and its marks are the means around their 10% and 90% points. Its count includes its share of the bonds, so a formally empty shell has one too.", "In our tests against measurement (in arXiv:1505.05245 and arXiv:2007.11150), r²SCAN put the d states of Zn and Cd 1.6 to 3.2 eV too high.", "Energies are from the Fermi level, and states are counted down to −12 eV, or −17 for Ta 5d, Zn 3d, Ga 4s and Ga 4p. A shell may have gaps between its marks, so its centre is a mean and needn't be a level. Weight in a distant band can pull a mark far out, and the centre too.", "Densities of states are of both spins, and are converged to about 5%, except beside narrow peaks and in dips. Those at the Fermi level are averaged over about 0.1 eV, so beside a steep edge they take in its tail.", "The rest of the states lies in shells that aren't named, such as most elements' outer s, or in no orbital, as between the atoms. Most metals' empty p shells aren't projected on, so their neighbours' counts and shares take in part of that weight.", "These states are calculated without spin–orbit coupling, which would split Ta 5d."], "structure": {"cell": {"a": 3.794, "b": 3.824, "c": 3.968}, "sites": [["Ta", "1a", 0, 0, 0], ["Cu", "1g", 0, 0.5, 0.5], ["Zn", "1d", 0.5, 0, 0.5], ["Ga", "1f", 0.5, 0.5, 0]], "relaxed_in": "r²SCAN", "starting_structure": "a calculated one from the Alexandria database"}, "values": {"filled_shells": {"Ta 5d": {"electrons_per_atom": 4.5, "centre_eV": -2.26, "lower_mark_eV": -6.1, "upper_mark_eV": -0.5}, "Cu 3d": {"electrons_per_atom": 9.7, "centre_eV": -3.11, "lower_mark_eV": -4.1, "upper_mark_eV": -1.8}, "Zn 3d": {"electrons_per_atom": 9.9, "centre_eV": -7.44, "lower_mark_eV": -7.7, "upper_mark_eV": -7.0}, "Ga 4s": {"electrons_per_atom": 1.2, "centre_eV": -7.11, "lower_mark_eV": -9.6, "upper_mark_eV": -2.8}, "Ga 4p": {"electrons_per_atom": 2.7, "centre_eV": -3.66, "lower_mark_eV": -7.4, "upper_mark_eV": -1.1}}, "states_at_the_fermi_level_per_eV_per_atom": 0.31, "mean_states_per_eV_per_atom_in_ranges_from_the_fermi_level": {"−1.5 to 0 eV": 0.59, "−0.3 to 0 eV": 0.33, "0 to 0.3 eV": 0.29, "0 to 1.5 eV": 0.23}, "shares_at_the_fermi_level_percent": {"Ta 5d": 71, "Cu 3d": 10, "Ga 4p": 8, "Zn 3d": 1, "the rest": 11}, "states_at_the_fermi_level_per_eV_per_atom_of_its_element": {"Ta 5d": 0.87, "Cu 3d": 0.12, "Zn 3d": 0.014, "Ga 4s": 0.003, "Ga 4p": 0.095}}, "ground_state": {"method": "r²SCAN", "program": "our DFT code", "energy_above_hull_meV_per_atom": 84, "magnetic_order": "none"}, "notes_on_the_results": {"notes": ["Within 1.5 eV of the Fermi level the density of states, per eV and atom and averaged over about 0.1 eV, is highest (0.83) at the lower end of that range. Within 1.5 eV of the Fermi level it is lowest (0.17) at +1.15 eV."]}, "run_times": {"this_property": ["Our DFT code, r²SCAN single point with density of states (4 atoms, 9×9×9 k-mesh, 17×17×17 k-mesh for the density of states): 59 s on 4 vCPUs (Intel Xeon)."]}}